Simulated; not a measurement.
{"formula": "Co2Ge3Te3", "space_group": "R-3", "property": "elastic stiffness", "method": {"name": "r²SCAN, from the stresses under strains of about 1% with the atoms relaxed, at 0 K", "program": "dft", "known_error": "In our tests of r²SCAN on semiconductors and insulators without moments, the bulk modulus was typically 6% from the measured one (167 crystals), and the shear modulus 4%, mostly too high (57)."}, "notes": ["The constants are the independent ones, in Voigt's notation, with x along a and y in the plane of a and b.", "The first three moduli are a polycrystal's, as Hill's means of Reuss's and Voigt's bounds, and they give the sound speeds and the Debye temperature. The hydrostatic bulk modulus is a single crystal's, in the limit of zero pressure. The minimum conductivity is Cahill's estimate of what vibrations alone would carry in the same solid fully disordered, at high temperature, and isn't the crystal's.", "An elastically stable crystal can still have unstable vibrations.", "The values leave out spin–orbit coupling."], "caution": "The crystal's structure or ground state is in some doubt; see the notes after the results.", "values": {"bulk_modulus_GPa": 91.8, "shear_modulus_GPa": 69.1, "young_modulus_GPa": 166, "poisson_ratio": 0.2, "elastically_stable": true, "elastic_constants_GPa": {"C11": 181, "C12": 42.6, "C13": 51.7, "C33": 172, "C44": 75.6, "C14": 10.5, "C15": 0.7}, "density_g_per_cm3": 7.2, "hydrostatic_bulk_modulus_GPa": 91.8, "bulk_modulus_bounds_GPa": [91.8, 91.8], "shear_modulus_bounds_GPa": [68.3, 69.9], "universal_anisotropy_index": 0.12, "bulk_over_shear_modulus": 1.33, "young_moduli_along_x_y_z_GPa": [159, 159, 148], "linear_compressibilities_along_x_y_z_per_TPa": [3.63, 3.63, 3.63], "longitudinal_sound_speed_km_per_s": 5.05, "transverse_sound_speed_km_per_s": 3.1, "mean_sound_speed_km_per_s": 3.42, "debye_temperature_K": 371, "minimum_lattice_thermal_conductivity_W_per_m_K": 0.83}, "structure": {"cell": {"a": 12.328, "c": 15.104}, "sites": [["Co", "6c", 0, 0, 0.2444], ["Co", "18f", 0.0013, 0.499, 0.2472], ["Ge", "18f", 0.0052, 0.8407, 0.1609], ["Ge", "18f", 0.0509, 0.782, 0.4488], ["Te", "18f", 0.018, 0.1791, 0.3344], ["Te", "18f", 0.0545, 0.601, 0.6014]], "relaxed_in": "r²SCAN", "starting_structure": "a calculated one from the Materials Project"}, "ground_state": {"method": "r²SCAN", "program": "dft", "energy_above_hull_meV_per_atom": 0, "magnetic_order": "none"}, "notes_on_the_results": {"notes": ["The remaining notes are on the crystal's structure and ground state.", "Without spin–orbit coupling, a narrow gap in r²SCAN of a compound of Sb, Te, Hg or Tl can be too wide as well as too narrow."]}, "run_times": {"this_property": ["r²SCAN relaxation in a fixed cell for the elastic constants, 4 runs (32 atoms, 100 k-points): from 86 s (4 steps) to 2.4 min (5 steps) on 16 vCPUs (AMD EPYC), summing to 7.7 min."]}}